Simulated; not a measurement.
{"formula": "Ba2ScTaO6", "space_group": "Fm-3m", "property": "relaxed structure and formation energy", "method": {"name": "r²SCAN", "program": "dft", "known_error": "On oxides and halides in our tests, it missed measured formation enthalpies by 0.07 eV per atom and volumes by 1% on average. Its competing phases and elements may have used any of our builds. Put on one zero, their energies agreed within 0.13 meV per atom in nine of ten, but about one magnetic run in fifty ended in another state."}, "notes": ["A learned potential took the relaxation's first steps, and DFT finished it. No distortion of lower symmetry was looked for, except any that an order of spins or orbitals brings, so the crystal may be unstable against one.", "The values with spin–orbit coupling rest on a further run, with no atom moved. All the others leave it out.", "The hull is built from a list of measured and predicted phases of these elements, in the same method. Most of those were relaxed by a learned potential and then loosely by DFT, which in a few left the potential's cell as it was.", "In our tests the cohesive energies of 22 transition metals missed by 0.4 eV per atom on average, and a compound carries its elements' errors in proportion.", "The formation energy is relative to bcc Ba, hcp Sc (ferromagnetic in r²SCAN, unlike the real metal; the moments lower that metal by about 40 meV per Sc atom), bcc Ta and O₂ molecules.", "Our list of phases has no other structure of this formula, so none was compared.", "The relaxed crystal is itself among the listed phases, one from the Materials Project.", "In a wide-gap oxide of Ti, V, Nb, Ta, Mo or W, the gap in r²SCAN is typically 0 to 15% below the measured edge of absorption, by our tests."], "values": {"formation_energy_eV_per_atom": -3.501, "energy_above_hull_meV_per_atom": 0, "cohesive_energy_eV_per_atom": 6.81, "band_gap_eV": 3.63, "gap_is_direct": true, "least_direct_gap_eV": 3.63, "density_g_per_cm3": 7.09, "volume_Å3_per_atom": 13.97, "magnetic_order": "none", "formation_energy_with_spin_orbit_eV_per_atom": -3.5, "band_gap_with_spin_orbit_eV": 3.56, "least_direct_gap_with_spin_orbit_eV": 3.56, "dimensions_of_bonding": 3, "is_polar": false, "nearest_neighbours_Å": {"Ta–O": 2.0, "Sc–O": 2.12, "Ba–O": 2.91}, "neighbours": {"Ba": "12 O at 2.91 Å [BaO₁₂ cuboctahedron]", "Sc": "6 O at 2.12 Å [ScO₆ octahedron]", "Ta": "6 O at 2.00 Å [TaO₆ octahedron]", "O": "1 Ta at 2.00 Å, 1 Sc at 2.12 Å (Ta–O–Sc 180°) and 4 Ba at 2.91 Å"}, "shortest_distances_of_other_pairs_Å": {"Ba–Sc": 3.57, "Ba–Ta": 3.57}, "lowest_mixture_of_other_formulas": [{"formula": "Ba5Ta4O15", "space_group": "P-3m1", "share_of_atoms": 0.6, "formation_energy_eV_per_atom": -3.315, "structure_is_from": "the Materials Project"}, {"formula": "Ba3Sc4O9", "space_group": "R-3", "share_of_atoms": 0.4, "formation_energy_eV_per_atom": -3.522, "structure_is_by_analogy": true}], "energy_above_that_mixture_meV_per_atom": -103}, "measured": ["Measured: band gap 4.66 eV (powder, diffuse reflectance)."], "structure": {"cell": {"a": 8.237}, "sites": [["Ba", "8c", 0.25, 0.25, 0.25], ["Sc", "4a", 0, 0, 0], ["Ta", "4b", 0.5, 0.5, 0.5], ["O", "24e", 0.2574, 0, 0]], "relaxed_in": "r²SCAN", "before_relaxation": {"source": "a calculated one from the Materials Project", "space_group": "Fm-3m", "cell": {"a": 8.315}, "sites": [["Ba", "8c", 0.25, 0.25, 0.25], ["Sc", "4a", 0, 0, 0], ["Ta", "4b", 0.5, 0.5, 0.5], ["O", "24e", 0.2574, 0, 0]]}}, "notes_on_the_results": {"notes": ["Through its 12 O, Ba shares faces with 6 Ba, 4 Sc and 4 Ta, and corners with 12 Ba. Through its 6 O, Sc shares faces with 8 Ba, and corners with 6 Ta. Through its 6 O, Ta shares faces with 8 Ba, and corners with 6 Sc.", "No moments survive from a start with parallel spins.", "The band gap is direct, at Γ."]}, "run_times": {"relaxation_and_ground_state": ["The learned potential PET-MAD, first guess at the structure, which DFT may not use (10 atoms): 13 s on 4 vCPUs (AMD EPYC).", "r²SCAN single point, 3 runs (10 atoms): from 4 s (7×7×7 k-mesh) to 6 s (4×4×4 k-mesh) on 4 vCPUs (AMD EPYC), summing to 15 s.", "r²SCAN relaxation (10 atoms, 4×4×4 k-mesh, 2 steps): 6 s on 4 vCPUs (AMD EPYC).", "r²SCAN single point with band energies, 2 runs (10 atoms, 4×4×4 k-mesh): 3 s (bands at 2 k-points) and 8 s (bands at 32 k-points) on 4 vCPUs (AMD EPYC).", "r²SCAN+SOC single point with band energies (10 atoms, 4×4×4 k-mesh, bands at 6 k-points): 10 s on 4 vCPUs (AMD EPYC).", "Together these used 3.7 vCPU-minutes."]}}